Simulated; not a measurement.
{"formula": "Cd2Sn2SbP3", "space_group": "C2", "property": "point defect", "of": {"defect": "Li on Cd's site"}, "method": {"name": "DD-RSH-CAM supercell at one k-point, with the atoms held where r²SCAN+rVV10 left them after a search in PBEsol, and corrected for its size", "program": "VASP 6.6.1, with our DFT code for the band gap and the permittivities, and pydefect 0.10.1 for the correction", "known_error": "Four deep acceptors' levels were 0.4 to 1.2 eV deeper than measured."}, "notes": ["Those differ slightly, which adds to the error of any difference between the runs, and can by itself fail a check.", "Charges from +1 to −1 were calculated, in a supercell of 48 atoms whose images lie 11.3 Å apart. There, at one mean-value k-point, away from Γ, VASP relaxed eight defect structures with PBEsol, and then, with r²SCAN+rVV10, the best at each charge that the defect held. A relaxation stops, often at its first step in the second functional, once it is predicted to gain under 4 meV more in the first or 8 meV in the second, and that gain is counted. One that runs out of steps may have up to 50 meV left. The size correction (after Kumagai and Oba) uses a static permittivity of 13.3 to 14.7 by axis, from our DFT code's perturbation theory with r²SCAN. That functional gives this crystal a direct gap of only 0.48 eV, so the permittivity is a rough one, from a coarse k-mesh that avoids the points of high symmetry.", "Only the nearest neighbours are listed, so longer bonds may be left out.", "A shallow level's depth isn't the hybrid's own, since the model takes its mass and permittivity from the study in r²SCAN."], "caution": "Some of these results are doubtful; see the notes after them.", "values": {"host_band_gap_eV": 0.79, "stable_charges": [0, -1], "transition_levels": [{"charges": "0/-1", "above_valence_band_eV": 0.03, "below_conduction_band_eV": 0.76, "kind": "shallow acceptor"}]}, "structure": {"cell": {"a": 13.273, "b": 6.029, "c": 6.097, "beta": 116.65}, "sites": [["Cd", "4c", 0.1358, 0, 0.8632], ["Sn", "4c", 0.1286, 0.5332, 0.3909], ["Sb", "2a", 0, 0.2603, 0], ["P", "2b", 0, 0.7672, 0.5], ["P", "4c", 0.2505, 0.2739, 0.7393]], "relaxed_in": "r²SCAN+rVV10", "starting_structure": "a calculated one from the Open Quantum Materials Database"}, "ground_state": {"method": "r²SCAN+rVV10", "program": "our DFT code", "energy_above_hull_meV_per_atom": 25, "magnetic_order": "none"}, "notes_on_the_results": {"notes": ["VASP then ran DD-RSH-CAM on two of the defect's structures and on the perfect cell, with the atoms held. Those are the states that were stable in r²SCAN or might become so, and the hybrid hasn't tested any other charge. The valence-band top is the perfect cell's highest level, moved by r²SCAN's step from its k-point to the true top, and the gap of 0.8 eV is DD-RSH-CAM's by our DFT code. These values leave out spin–orbit coupling, which narrows the ground state's gap by 0.05 eV. DD-RSH-CAM's share of exact exchange falls from 100% at short range to 8% at long range, which is the inverse of the crystal's electronic permittivity, and is half way between at 0.4 Å.", "As the Fermi level rises through the gap, the defect's charge goes from 0 to −1. (0/−1) is shallow: no deeper state of its hole was found, and a hydrogen-like model with a calculated band mass of 0.38 free-electron masses binds it by roughly 0.026 eV. No positive state was found to be stable in the gap.", "Counting from the valence-band top, the study from r²SCAN+rVV10's energies, in HSE06's gap of 0.8 eV, has (0/−1) shallow, about 0.026 eV from the valence-band top by a hydrogen-like model.", "At a charge of −1, it has 3 P at 2.46 to 2.50 Å and 1 Sb at 2.68 Å, where Cd had 3 P at 2.56 to 2.59 Å and 1 Sb at 2.78 Å.", "In DD-RSH-CAM some of the charge is in a band at a charge of 0, so that state is left out.", "These further numbers aren't settled. A state at a charge of 0 isn't counted, since some of the charge is in a band. If it is counted, then by DD-RSH-CAM's own states, at 0 and −1, (0/−1) lies 0.07 eV above the valence-band top. The energy of so spread a hole depends on the cell. At its one k-point, the perfect crystal's highest filled level lies 0.19 eV below the valence-band top, and the hole gains up to 0.14 eV by exchange with itself.", "The remaining notes are on the crystal's structure and ground state.", "In r²SCAN+rVV10, a gap as narrow as this crystal's is often half the real one, or less."]}, "run_times": {"this_property": ["Our DFT code, r²SCAN DFPT permittivity and Born charges with their ground state (8 atoms, 200 k-points, further k-points of its own for the field's response): 3.2 min on 16 vCPUs (AMD EPYC).", "Our DFT code, RPA@r²SCAN dielectric matrix at one q-point with its ground state (8 atoms, 4 k-points, 910 empty bands, 150 eV screening cutoff): 14 s on 16 vCPUs (AMD EPYC).", "Our DFT code, DD-RSH-CAM single point (8 atoms, 75 k-points): 59 s on 16 vCPUs (AMD EPYC).", "Our DFT code, DD-RSH-CAM's screened stand-in single point with band energies (8 atoms, 75 k-points, bands at 1 k-point): 69 s on 16 vCPUs (AMD EPYC).", "Our DFT code, r²SCAN single point, 2 runs (8 atoms): 21 s (50 k-points) and 29 s (200 k-points) on 4 vCPUs.", "Our DFT code, r²SCAN single point with band energies, 2 runs (8 atoms, 120 k-points): 11 s (bands at 5 k-points) and 71 s (bands at 180 k-points) on 4 vCPUs.", "Our DFT code, HSE06 single point with band energies (8 atoms, 75 k-points, bands at 1 k-point): 83 s on 16 vCPUs (AMD EPYC).", "Our DFT code, r²SCAN single point with band energies (8 atoms, 5×5×5 k-mesh, bands at 4 k-points): 10 s on 4 vCPUs (AMD EPYC 9R45).", "Our DFT code, r²SCAN DFPT permittivity and Born charges with their ground state (8 atoms, 48 k-points): 8.2 min on 4 vCPUs (Intel Xeon Platinum 8488C).", "Our DFT code, r²SCAN DFPT Γ-point phonons with their ground state (8 atoms, 48 k-points): 40 min on 4 vCPUs (Intel Xeon 6975P-C).", "pydefect, finite-size charge corrections, 8 runs: 2 s each on 4 vCPUs (AMD EPYC), summing to 16 s.", "Its runs, timed or not, include those on the perfect crystal, and the semilocal search for the defect's structures."]}}